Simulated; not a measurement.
{"formula": "Ba2Pd4BiSb3", "space_group": "P-4m2", "property": "orbital make-up of the electronic states", "method": {"name": "r²SCAN+rVV10, with Löwdin's projections of the states", "program": "our DFT code", "known_error": "In our tests on 61 crystals, our DFT code and VASP agreed within 0.05 eV on a centre and 1 point on a share nine times in ten, but another choice of orbitals often changes a share by 10 to 60% of itself, and typically moves a centre by 0.1 eV, or by 0.3 for an early metal's d and 0.7 for a metal's p."}, "notes": ["Our DFT code projects the states on free atoms' orbitals, made orthogonal by Löwdin's method, and our own script averages over energy, so counts and shares are approximate.", "A shell's centre is the mean energy of the middle 80% of its filled states, over all its element's atoms, and its marks are the means around their 10% and 90% points. Its count includes its share of the bonds, so a formally empty shell has one too.", "Energies are from the Fermi level, and states are counted down to −12 eV, or −17 for Ba 5p, Bi 6s, Bi 6p, Sb 5s and Sb 5p. A shell may have gaps between its marks, so its centre is a mean and needn't be a level. Weight in a distant band can pull a mark far out, and the centre too.", "Densities of states are of both spins, and are converged to about 5%, except beside narrow peaks and in dips. Those at the Fermi level are averaged over about 0.1 eV, so beside a steep edge they take in its tail.", "The rest of the states lies in shells that aren't named, such as most elements' outer s, or in no orbital, as between the atoms. Most metals' empty p shells aren't projected on, so their neighbours' counts and shares take in part of that weight.", "The empty d shell of Ba is projected on for the shares, and not for the counts.", "The d shell of Ba is wide enough to take in part of the neighbours' states, so its weight at the Fermi level can be too high.", "These states are calculated without spin–orbit coupling, which would split Ba 5p, Bi 6p and Sb 5p."], "values": {"filled_shells": {"Ba 5p": {"electrons_per_atom": 6.0, "centre_eV": -13.46, "lower_mark_eV": -13.6, "upper_mark_eV": -12.6}, "Pd 4d": {"electrons_per_atom": 9.4, "centre_eV": -3.11, "lower_mark_eV": -4.4, "upper_mark_eV": -1.6}, "Bi 6s": {"electrons_per_atom": 1.8, "centre_eV": -11.05, "lower_mark_eV": -12.6, "upper_mark_eV": -4.4}, "Bi 6p": {"electrons_per_atom": 3.4, "centre_eV": -3.19, "lower_mark_eV": -6.5, "upper_mark_eV": -0.7}, "Sb 5s": {"electrons_per_atom": 1.7, "centre_eV": -9.55, "lower_mark_eV": -10.5, "upper_mark_eV": -4.5}, "Sb 5p": {"electrons_per_atom": 3.8, "centre_eV": -3.01, "lower_mark_eV": -5.1, "upper_mark_eV": -0.5}}, "states_at_the_fermi_level_per_eV_per_atom": 0.46, "mean_states_per_eV_per_atom_in_ranges_from_the_fermi_level": {"−1.5 to 0 eV": 0.6, "−0.3 to 0 eV": 0.52, "0 to 0.3 eV": 0.46, "0 to 1.5 eV": 0.36}, "shares_at_the_fermi_level_percent": {"Sb 5p": 35, "Pd 4d": 26, "Ba 5d": 19, "Bi 6p": 10, "Sb 5s": 3, "Bi 6s": 1, "the rest": 6}, "states_at_the_fermi_level_per_eV_per_atom_of_its_element": {"Ba 5d": 0.43, "Pd 4d": 0.3, "Bi 6s": 0.03, "Bi 6p": 0.46, "Sb 5s": 0.043, "Sb 5p": 0.55}}, "structure": {"cell": {"a": 4.776, "c": 10.785}, "sites": [["Ba", "2g", 0, 0.5, 0.2417], ["Pd", "1a", 0, 0, 0], ["Pd", "1b", 0.5, 0.5, 0], ["Pd", "2g", 0, 0.5, 0.6308], ["Bi", "1c", 0.5, 0.5, 0.5], ["Sb", "1d", 0, 0, 0.5], ["Sb", "2g", 0, 0.5, 0.8799]], "relaxed_in": "r²SCAN+rVV10", "starting_structure": "a calculated one from the Alexandria database"}, "ground_state": {"method": "r²SCAN+rVV10", "program": "our DFT code", "energy_above_hull_meV_per_atom": 2, "magnetic_order": "none"}, "notes_on_the_results": {"notes": ["Within 1.5 eV of the Fermi level the density of states, per eV and atom and averaged over about 0.1 eV, is highest (0.80) at −1.20 eV. Within 1.5 eV of the Fermi level it is lowest (0.19) at the upper end of that range."]}, "run_times": {"this_property": ["Our DFT code, r²SCAN+rVV10 single point with density of states, 2 runs (10 atoms, 256 k-points, 1,176-point k-mesh for the density of states): 46 to 50 s each on 16 vCPUs (AMD EPYC).", "Of these, the runs added for the analysis of the shells (methods run: r²SCAN+rVV10) used 12 vCPU-minutes.", "Of these, the runs added for the analysis of the Fermi level (methods run: r²SCAN+rVV10) used 13 vCPU-minutes.", "A calculation may also rest on runs that weren't added for it."]}}